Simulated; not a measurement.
{"series": "A metal's adatom takes a ligand from the terrace and desorbs (the metal and its face: Ru on Ru(10-10); the element that it takes: Cl; the atoms of that element that it already has: 2; its other ligands, which are O atoms: 0)", "what_changes": "the atoms of that element on the cell's terrace", "about": "These values are gathered from the members' own records, and the series may have further members that aren't given here. A pair of members is compared in the methods that have both. The methods disagree on it if two put it in opposite orders, each by more than any stated margin, and it's otherwise too close to tell if one is within that margin. Signs are counted likewise. A percentage is null where the mean size is within the margin. Agreement between methods doesn't show that they're right.", "quantities": [{"quantity": "the barrier to the ligand's uptake, from the lowest earlier minimum, in eV"}, {"quantity": "the reaction energy of the ligand's uptake, to the lowest adsorbed product found, in eV", "methods_and_checks": [{"for": ["1", "4"], "about": "Plane-wave PAW DFT on slabs in the DFT code, with no zero-point terms. A learned potential proposed the structures, r²SCAN+rVV10 converged them, and any other method is a single point on those. This sort of step hasn't been checked against measurements. In a related check of 14 measured bonds of H, O, Cl and I atoms to metals, r²SCAN+rVV10 overbound by a mean 12% (28% in the four with a halogen), where RPBE erred by 5%. The methods' agreement is therefore also counted without them."}, {"for": ["6"], "about": "Plane-wave PAW DFT on slabs in the DFT code, with no zero-point terms. A learned potential proposed the structures, r²SCAN+rVV10 converged them, and any other method is a single point on those. This sort of step hasn't been checked against measurements. In a related check of 14 measured bonds of H, O, Cl and I atoms to metals, r²SCAN+rVV10 overbound by a mean 12% (28% in the four with a halogen), where RPBE erred by 5%. RPBE has no dispersion term, so can put a state that dispersion binds, as it does a large adsorbed molecule, far too high. The methods' agreement is therefore also counted without it."}]}, {"quantity": "the desorption energy of the lowest adsorbed product found, in eV", "methods_and_checks": [{"for": ["1", "4"], "about": "Plane-wave PAW DFT on slabs in the DFT code, with no zero-point terms. A learned potential proposed the structures, r²SCAN+rVV10 converged them, and any other method is a single point on those. This sort of step hasn't been checked against measurements. In a related check of 14 measured bonds of H, O, Cl and I atoms to metals, r²SCAN+rVV10 overbound by a mean 12% (28% in the four with a halogen), where RPBE erred by 5%. The methods' agreement is therefore also counted without them."}, {"for": ["6"], "about": "Plane-wave PAW DFT on slabs in the DFT code, with no zero-point terms. A learned potential proposed the structures, r²SCAN+rVV10 converged them, and any other method is a single point on those. This sort of step hasn't been checked against measurements. In a related check of 14 measured bonds of H, O, Cl and I atoms to metals, r²SCAN+rVV10 overbound by a mean 12% (28% in the four with a halogen), where RPBE erred by 5%. RPBE has no dispersion term, so can put a state that dispersion binds, as it does a large adsorbed molecule, far too high. The methods' agreement is therefore also counted without it."}], "agreement": {"margin": 0.03, "all methods but RPBE": {"on_each_pair's_order": {"agree": 3, "disagree": 0}}, "all methods": {"on_each_pair's_order": {"agree": 3, "disagree": 0}}, "rev-vdW-DF2 against r²SCAN+rVV10": {"on_each_pair's_order": {"agree": 3, "disagree": 0}, "mean_difference": -0.0867, "mean_absolute_difference_as_percent_of_the_mean_size": 1.4}, "RPBE against r²SCAN+rVV10": {"on_each_pair's_order": {"agree": 3, "disagree": 0}, "mean_difference": -2.28, "mean_absolute_difference_as_percent_of_the_mean_size": 37.0}}}, {"quantity": "the reaction energy, to the product in the gas, in eV", "methods_and_checks": [{"for": ["1", "4"], "about": "Plane-wave PAW DFT on slabs in the DFT code, with no zero-point terms. A learned potential proposed the structures, r²SCAN+rVV10 converged them, and any other method is a single point on those. This sort of step hasn't been checked against measurements. In a related check of 14 measured bonds of H, O, Cl and I atoms to metals, r²SCAN+rVV10 overbound by a mean 12% (28% in the four with a halogen), where RPBE erred by 5%. The methods' agreement is therefore also counted without them."}, {"for": ["6"], "about": "Plane-wave PAW DFT on slabs in the DFT code, with no zero-point terms. A learned potential proposed the structures, r²SCAN+rVV10 converged them, and any other method is a single point on those. This sort of step hasn't been checked against measurements. In a related check of 14 measured bonds of H, O, Cl and I atoms to metals, r²SCAN+rVV10 overbound by a mean 12% (28% in the four with a halogen), where RPBE erred by 5%. RPBE has no dispersion term, so can put a state that dispersion binds, as it does a large adsorbed molecule, far too high. The methods' agreement is therefore also counted without it."}], "agreement": {"margin": 0.03, "all methods but RPBE": {"on_each_pair's_order": {"agree": 3, "disagree": 0}}, "all methods": {"on_each_pair's_order": {"agree": 3, "disagree": 0}}, "rev-vdW-DF2 against r²SCAN+rVV10": {"on_each_pair's_order": {"agree": 3, "disagree": 0}, "mean_difference": -0.0967, "mean_absolute_difference_as_percent_of_the_mean_size": 1.5}, "RPBE against r²SCAN+rVV10": {"on_each_pair's_order": {"agree": 3, "disagree": 0}, "mean_difference": -2.45, "mean_absolute_difference_as_percent_of_the_mean_size": 38.4}}}]}